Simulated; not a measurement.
{"formula": "Cu2C3N3H3I2", "space_group": "Cmc2_1", "property": "refractive index and optical absorption", "method": {"name": "r²SCAN by independent particles, moved to HSE06's gap, without excitons, local fields, phonons or spin–orbit coupling", "program": "dft", "known_error": "In our tests on 54 crystals with direct gaps over 1.2 eV, it missed the refractive index measured below the gap by 3% on average, while Abbe numbers were about a quarter too high, and absorption near the edge was often only half the measured."}, "notes": ["If p, d or f levels of I form a band edge, spin–orbit coupling mixes them, which can brighten a weak or forbidden transition, though not one that parity forbids, and can shrink the spread between polarisations.", "The onsets share the error of HSE06's gap. In our tests on 80 compounds of Cu or Ag, HSE06 missed the measured gap by 0.35 eV on average, and was usually too narrow.", "Coordinates of k are in the reciprocal axes of the conventional cell.", "The remaining notes are on the crystal's structure and ground state.", "r²SCAN binds monovalent Cu in halides too weakly against divalent Cu and the metal, by 0.3 to 0.5 eV for each Cu atom in our tests against measurement. So it makes the real CuCl, CuBr and CuI unstable, and halides with less Cu too stable.", "r²SCAN puts Cu's and Ag's filled d levels too high, so such a compound's gap is typically 0.6 to 1.1 eV too narrow, and can close."], "caution": "Some of these results are doubtful; see the notes after them.", "values": {"refractive_index_at_long_wavelengths": 2.06, "electronic_permittivity": 4.26, "refractive_index_at_589_nm": 2.27, "refractive_index_at_589_nm_by_polarisation": {"along a": 2.31, "along b": 2.27, "along c": 2.24}, "birefringence_at_long_wavelengths": 0.068, "birefringence_at_589_nm": 0.079, "abbe_number": null, "onset_of_direct_absorption_at_1_per_μm_eV": 2.25, "onset_above_band_gap_eV": 0.08, "onset_of_direct_absorption_at_10_per_μm_eV": 2.6, "direct_absorption_at_589_nm_per_μm": 0, "efficiency_of_an_ideal_solar_cell_0.5_μm_thick_by_direct_absorption_percent": 16.7}, "structure": {"cell": {"a": 15.532, "b": 7.729, "c": 6.934}, "sites": [["Cu", "8b", 0.1862, 0.1623, 0], ["C", "4a", 0, 0.2052, 0.0378], ["C", "8b", 0.0723, 0.3952, 0.2251], ["N", "4a", 0, 0.4644, 0.2909], ["N", "8b", 0.0759, 0.2645, 0.098], ["H", "4a", 0, 0.1014, 0.9327], ["H", "8b", 0.1331, 0.4472, 0.2755], ["I", "8b", 0.1823, 0.1604, 0.622]], "relaxed_in": "r²SCAN", "starting_structure": "a measured one from the Crystallography Open Database"}, "ground_state": {"method": "r²SCAN", "program": "dft", "energy_above_hull_meV_per_atom": 179, "magnetic_order": "none"}, "notes_on_the_results": {"notes": ["Every transition is moved up by 1.07 eV, which makes the least direct gap 2.16 eV, as in HSE06. That is also its band gap.", "The transition across r²SCAN's least direct gap, at the zone-boundary point k = (1, 0, 0), is forbidden or nearly so: its Kane energy 2|p|²/m is under 0.01 eV. The first transition at that point whose mean Kane energy is 1 eV or more lies 2.45 eV higher.", "Some polarisation reaches 1 per μm at 2.22 eV, and at 2.44 eV all of them do, a spread of 0.23 eV. By axis, it is first reached at 2.44 eV along a, 2.22 eV along b and 2.25 eV along c.", "Up to 9 eV, the mean ε₂, smoothed, has peaks of 2.5 at 2.8 eV, 3.5 at 5.9 eV and 6.9 at 7.5 eV.", "The mean index rises by 0.3613 from 656 to 486 nm, for an Abbe number of 3.5, which doesn't count, since the crystal absorbs at or near those wavelengths.", "Sunlight (AM1.5G) offers 11.3 mA/cm² above the band gap of 2.16 eV, of which a film 500 nm thick on a mirror, with no reflection at its front, absorbs 9.7. With only the radiative loss of a perfect absorber with that gap, a film's efficiency would be 16.7%.", "Spin–orbit coupling, which is left out, narrows the least direct gap by 0.16 eV, and may move the onsets by as much. The absorption at 589 nm could then be much stronger."]}, "run_times": {"this_property": ["HSE06 single point with band energies (26 atoms, 48 k-points, bands at 3 k-points): 69 s on 32 vCPUs (AMD EPYC).", "r²SCAN single point with independent-particle optics, 2 runs (26 atoms, 48 k-points): 69 s (1 k-point for the optics, 35 empty bands) and 18 min (86 empty bands) on 4 vCPUs (AMD EPYC).", "Together these used 1.9 vCPU-hours."]}}